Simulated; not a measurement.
{"formula": "Ru(NH3)2(NO)Cl3", "space_group": "P2_1/c", "property": "effective masses", "method": {"name": "r²SCAN+rVV10 without spin–orbit coupling or phonons, as the bare bands' conductivity masses, averaged over each edge's carriers at 300 K", "program": "The DFT code and BoltzTraP2 26.3.1"}, "notes": ["A carrier's mass is the harmonic mean over directions.", "The distance to the next band is the least at one k-point, among the states within 0.1 eV of the edge.", "A density-of-states mass gives the effective density of states at 300 K, and can lie under the conductivity mass where a band isn't parabolic.", "The remaining notes are on the crystal's structure and ground state.", "In a crystal of molecules, the gap in r²SCAN+rVV10 was typically 35 to 45% narrower than by G₀W₀ in our tests."], "structure": {"cell": {"a": 6.633, "b": 11.157, "c": 11.005, "beta": 119.87}, "sites": [["Ru", "4e", 0.1896, 0.2417, 0.3435], ["O", "4e", 0.4653, 0.5774, 0.5938], ["N", "4e", 0.0369, 0.6937, 0.8587], ["N", "4e", 0.332, 0.1129, 0.2676], ["N", "4e", 0.3997, 0.1517, 0.8778], ["H", "4e", 0.003, 0.1074, 0.6301], ["H", "4e", 0.0349, 0.7449, 0.9354], ["H", "4e", 0.2013, 0.6931, 0.8723], ["H", "4e", 0.2064, 0.0545, 0.201], ["H", "4e", 0.4568, 0.0631, 0.3474], ["H", "4e", 0.4031, 0.1519, 0.2137], ["Cl", "4e", -0.001, 0.1243, 0.9214], ["Cl", "4e", 0.1072, 0.6013, 0.2029], ["Cl", "4e", 0.4136, 0.1548, 0.574]], "relaxed_in": "r²SCAN+rVV10", "starting_structure": "a calculated one from the Materials Project"}, "values": {"electron_mass_mₑ": 8.2, "electron_masses_by_direction_mₑ": {"at 2° from a": 6.4, "along b": 7.0, "at 2° from the normal to the ab plane": 15}, "electron_density_of_states_mass_mₑ": 6.0, "effective_density_of_conduction_states_at_300_K_per_cm3": 3.6e+20, "conduction_bottom_at": "Γ", "distance_to_the_next_conduction_band_eV": 0.0, "hole_mass_mₑ": 12, "hole_masses_by_direction_mₑ": {"normal to the ab plane": 8.4, "along b": 12, "along a": 17}, "hole_density_of_states_mass_mₑ": 11, "effective_density_of_valence_states_at_300_K_per_cm3": 8.7e+20, "valence_top_at": "Γ", "distance_to_the_next_valence_band_eV": 0.0}, "ground_state": {"method": "r²SCAN+rVV10", "program": "dft", "energy_above_hull_meV_per_atom": 63, "magnetic_order": "none"}, "notes_on_the_results": {"on_the_method": {"known_error": "We have no test on crystals of molecules or on bands as narrow as its electrons' and holes', whose masses depend strongly on the functional, and whose real carriers often hop as small polarons."}}, "run_times": {"this_property": ["r²SCAN+rVV10 single point with band energies, 6 runs (56 atoms, 12 k-points): from 5 s (bands at 1 k-point) to 2.2 min (bands at 320 k-points) on 16 vCPUs, summing to 5.0 min.", "BoltzTraP2, band interpolation and Boltzmann transport (56 atoms, 12 bands, 189 irreducible k-points): 4 s on 4 vCPUs (Intel Xeon).", "Together these used 81 vCPU-minutes."]}}